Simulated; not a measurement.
{"series": "CH3CHCH2N(CH3)CH3* → CH3CHCHN(CH3)CH3* + H*, on the clean faces of conductors", "what_changes": "the face", "about": "These values are gathered from the members' own records, and the series may have further members that aren't given here. A pair of members is compared in the methods that have both. The methods disagree on it if two put it in opposite orders, each by more than any stated margin, and it's otherwise too close to tell if one is within that margin. Signs are counted likewise. A percentage is null where the mean size is within the margin. Agreement between methods doesn't show that they're right.", "quantities": [{"quantity": "the reaction's energy, in eV", "methods_and_checks": ["Plane-wave PAW DFT. rev-vdW-DF2 made the structures and vibrations, from starts that learned potentials proposed, and r²SCAN+rVV10, optB88-vdW and RPBE are single points on those structures. optB88-vdW is close kin to rev-vdW-DF2, so their agreement shows little, and RPBE has no dispersion, so it binds large fragments too weakly. A star marks what is adsorbed. Each fragment is alone in its cell on a clean face, where a film that grows is crowded and rough. Energies are electronic, with no zero-point energy unless they say so. Against 9 binding energies of H, O and small molecules on Ru, Rh and Ir, derived from measurements, the mean absolute error was 0.33 eV (29% of the mean size) in rev-vdW-DF2, 0.49 (43%) in r²SCAN+rVV10, 0.33 (29%) in optB88-vdW and 0.29 (25%) in RPBE. In rev-vdW-DF2, all of them were too strong. RPBE's error is mostly that of NH₃ and two alkanes, which it binds too weakly or not at all. In rev-vdW-DF2, 7 differences between them of over 0.2 eV (0.61 on average) were 25% off, and 100% had the right sign. So rev-vdW-DF2 missed our pass mark (0.2 eV and 25%, with differences under 50% off and 85% right in sign). Trends between faces are barely tested. No measured case had a halogen, a precursor or a large ligand, or was on Mo or a compound."], "members": [{"member": "NiSi(010)", "rev-vdW-DF2": 0.21, "r²SCAN+rVV10": 0.12, "optB88-vdW": 0.21, "RPBE": 0.25}, {"member": "NiSi(111)", "rev-vdW-DF2": -0.13, "r²SCAN+rVV10": -0.27, "optB88-vdW": -0.1, "RPBE": 0.07}, {"member": "Ni₂Al₃(10-11)", "rev-vdW-DF2": -0.09, "r²SCAN+rVV10": -0.07, "optB88-vdW": -0.15, "RPBE": -0.01}, {"member": "θ-CuAl₂(001)", "rev-vdW-DF2": 0.43, "r²SCAN+rVV10": 0.36, "optB88-vdW": 0.38, "RPBE": 0.57}, {"member": "θ-CuAl₂(101)", "rev-vdW-DF2": 0.45, "r²SCAN+rVV10": 0.37, "optB88-vdW": 0.47, "RPBE": 0.21}], "agreement": {"margin": 0.05, "all methods but RPBE": {"on_each_member's_sign": {"agree": 5, "disagree": 0}, "on_each_pair's_order": {"agree": 8, "disagree": 0, "too_close_to_tell": 2}}, "all methods": {"on_each_member's_sign": {"agree": 3, "disagree": 1, "too_close_to_tell": 1}, "on_each_pair's_order": {"agree": 7, "disagree": 2, "too_close_to_tell": 1}}, "r²SCAN+rVV10 against rev-vdW-DF2": {"on_each_member's_sign": {"agree": 5, "disagree": 0}, "on_each_pair's_order": {"agree": 8, "disagree": 0, "too_close_to_tell": 2}, "mean_difference": -0.072, "mean_absolute_difference_as_percent_of_the_mean_size": 30.5, "mean_absolute_difference_in_changes_between_members_as_percent_of_their_mean_size": 20.2}, "optB88-vdW against rev-vdW-DF2": {"on_each_member's_sign": {"agree": 5, "disagree": 0}, "on_each_pair's_order": {"agree": 8, "disagree": 0, "too_close_to_tell": 2}, "mean_difference": -0.012, "mean_absolute_difference_as_percent_of_the_mean_size": 12.2, "mean_absolute_difference_in_changes_between_members_as_percent_of_their_mean_size": 14.9}, "RPBE against rev-vdW-DF2": {"on_each_member's_sign": {"agree": 3, "disagree": 1, "too_close_to_tell": 1}, "on_each_pair's_order": {"agree": 7, "disagree": 0, "too_close_to_tell": 3}, "mean_difference": 0.044, "mean_absolute_difference_as_percent_of_the_mean_size": 53.4, "mean_absolute_difference_in_changes_between_members_as_percent_of_their_mean_size": 58.3}}}, {"quantity": "the barrier, as the rise from the reactants to the highest of them, the top and the products, in eV", "methods_and_checks": ["Plane-wave PAW DFT. rev-vdW-DF2 made the structures and vibrations, from starts that learned potentials proposed, and r²SCAN+rVV10, optB88-vdW and RPBE are single points on those structures. optB88-vdW is close kin to rev-vdW-DF2, so their agreement shows little, and RPBE has no dispersion, so it binds large fragments too weakly. A star marks what is adsorbed. Each fragment is alone in its cell on a clean face, where a film that grows is crowded and rough. Energies are electronic, with no zero-point energy unless they say so. Against 15 barriers of small molecules on Ru, Rh, Ir and NiAl, derived from measurements (three are those of functionals that match molecular beams, one of them RPBE), the mean absolute error was 0.41 eV (46% of the mean size) in rev-vdW-DF2, 0.50 (55%) in r²SCAN+rVV10, 0.35 (39%) in optB88-vdW and 0.16 (18%) in RPBE. On average rev-vdW-DF2 put the 7 from the gas 0.56 eV (77%) too low, the 5 splittings on the surface 0.29 eV (31%) too low and the 3 recombinations 0.28 eV (22%) too high. In rev-vdW-DF2, 29 differences between them of over 0.2 eV (0.87 on average) were 58% off, and 86% had the right sign. So rev-vdW-DF2 missed our pass mark (0.2 eV and 25%, with differences under 50% off and 85% right in sign). RPBE met it. Trends between faces are barely tested. No measured case had a halogen, a precursor or a large ligand, or was on Mo or a silicide."], "members": [{"member": "NiSi(010)", "rev-vdW-DF2": 1.24, "r²SCAN+rVV10": 1.37, "optB88-vdW": 1.22, "RPBE": 0.94}, {"member": "NiSi(111)", "rev-vdW-DF2": 1.26, "r²SCAN+rVV10": 1.33, "optB88-vdW": 1.26, "RPBE": 1.03}, {"member": "Ni₂Al₃(10-11)", "rev-vdW-DF2": 1.37, "r²SCAN+rVV10": 1.49, "optB88-vdW": 1.36, "RPBE": 1.13}, {"member": "θ-CuAl₂(001)", "rev-vdW-DF2": 1.36, "r²SCAN+rVV10": 1.5, "optB88-vdW": 1.37, "RPBE": 1.15}, {"member": "θ-CuAl₂(101)", "rev-vdW-DF2": 1.11, "r²SCAN+rVV10": 1.06, "optB88-vdW": 1.17, "RPBE": 0.92}], "agreement": {"margin": 0.05, "all methods but RPBE": {"on_each_member's_sign": {"agree": 5, "disagree": 0}, "on_each_pair's_order": {"agree": 7, "disagree": 0, "too_close_to_tell": 3}}, "all methods": {"on_each_member's_sign": {"agree": 5, "disagree": 0}, "on_each_pair's_order": {"agree": 7, "disagree": 0, "too_close_to_tell": 3}}, "r²SCAN+rVV10 against rev-vdW-DF2": {"on_each_member's_sign": {"agree": 5, "disagree": 0}, "on_each_pair's_order": {"agree": 8, "disagree": 0, "too_close_to_tell": 2}, "mean_difference": 0.082, "mean_absolute_difference_as_percent_of_the_mean_size": 8.0, "mean_absolute_difference_in_changes_between_members_as_percent_of_their_mean_size": 68.7}, "optB88-vdW against rev-vdW-DF2": {"on_each_member's_sign": {"agree": 5, "disagree": 0}, "on_each_pair's_order": {"agree": 7, "disagree": 0, "too_close_to_tell": 3}, "mean_difference": 0.008, "mean_absolute_difference_as_percent_of_the_mean_size": 1.6, "mean_absolute_difference_in_changes_between_members_as_percent_of_their_mean_size": 28.1}, "RPBE against rev-vdW-DF2": {"on_each_member's_sign": {"agree": 5, "disagree": 0}, "on_each_pair's_order": {"agree": 7, "disagree": 0, "too_close_to_tell": 3}, "mean_difference": -0.234, "mean_absolute_difference_as_percent_of_the_mean_size": 18.5, "mean_absolute_difference_in_changes_between_members_as_percent_of_their_mean_size": 39.1}}}]}